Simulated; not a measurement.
{"formula": "LaTmO3", "space_group": "Pnma", "property": "point defect", "of": {"defect": "Mn on Tm's site"}, "method": {"name": "r²SCAN supercell at one k-point, searched from several starting structures in PBEsol, corrected for its size, and set against HSE06's band edges", "program": "VASP 6.6.1, with our DFT code for the band edges and the permittivity, and pydefect 0.10.1 for the correction", "known_error": "Twenty-nine levels of Ti to Cu, nearly all in tetrahedral semiconductors, were 0.2 eV from measured ones on average, but both in gaps of over 3.5 eV were 0.8 too high; formation energies were 0.5 eV off for Schottky and Frenkel pairs, nearly all in halides, and a like calculation of neutral oxygen vacancies was 0.8 eV off."}, "notes": ["Charges from +4 to −4 were calculated, in a supercell of 80 atoms whose images lie 11.7 Å apart. There, at one mean-value k-point, away from Γ, VASP relaxed 55 defect structures with PBEsol, and then, with r²SCAN, the best at each charge that the defect held. A relaxation stops, often at its first step in the second functional, once it is predicted to gain under 4 meV more in the first or 8 meV in the second, and that gain is counted. One that runs out of steps may have up to 50 meV left. The size correction (after Kumagai and Oba) uses a static permittivity of 27 to 38 by axis.", "Aligned by the mean electrostatic potential, HSE06's valence-band top lies 0.73 eV below r²SCAN's, and its conduction-band bottom 0.66 eV above r²SCAN's, whose gap is 5.07 eV with the supercell's settings. The 4f electrons of Tm are held in the core, so any band edge, level or trapping that they would bring is left out. Unless it is said below, a deep level stays put while those edges move, so its depth changes by that edge's shift.", "O₂ is taken as no richer than at 1000 K and 1 bar, and all else is at 0 K.", "The remaining notes are on the crystal's structure and ground state.", "Tm is calculated as trivalent, with its 4f electrons held in the core, so their moment and levels are left out. Its PAW file is pslibrary's, regenerated with an added f projector that was set by agreement with VASP.", "Tm's empty 4f level may really lie below the conduction band, and narrow the gap.", "The gap in r²SCAN is usually too narrow, unless a real 4f level lies inside it."], "caution": "Some of these results are doubtful; see the notes after them.", "structure": {"cell": {"a": 6.017, "b": 8.394, "c": 5.828}, "sites": [["La", "4c", 0.0487, 0.25, 0.4854], ["Tm", "4a", 0, 0, 0], ["O", "4c", 0.4485, 0.25, 0.6212], ["O", "8d", 0.196, 0.5645, 0.6944]], "relaxed_in": "r²SCAN", "starting_structure": "a calculated one from the Materials Project"}, "values": {"host_band_gap_eV": 6.45, "stable_charges": null, "transition_levels": null, "formation_energy_with_fermi_level_at_valence_band_top_eV": {"+2": null}, "formation_energy_with_fermi_level_in_mid_gap_eV": null, "growth_for_these_energies": {"favours_the_defect": "most", "chemical_potentials_from_elements_at_0_K_eV": {"Mn": -2.73, "Tm": -6.95}, "in_equilibrium_with": ["solid LaMnO₃ from the Materials Project"]}}, "ground_state": {"method": "r²SCAN", "program": "our DFT code", "energy_above_hull_meV_per_atom": 0, "magnetic_order_without_4f_moments": "none"}, "notes_on_the_results": {"notes": ["At a charge of +4, it has 6 O at 1.73 to 2.37 Å, where Tm had 6 O at 2.20 to 2.24 Å. At a charge of +1, with three unpaired electrons and 97% of the atoms' spin on one Mn, it has 6 O at 1.97 to 2.00 Å, where Tm had 6 O at 2.20 to 2.24 Å. At a charge of 0, with four unpaired electrons and 95% of the atoms' spin on one Mn, it has 6 O at 1.98 to 2.26 Å, where Tm had 6 O at 2.20 to 2.24 Å. At a charge of −1, with five unpaired electrons and 94% of the atoms' spin on one Mn, it has 6 O at 2.19 to 2.26 Å, where Tm had 6 O at 2.20 to 2.24 Å. At a charge of −2, with four unpaired electrons and 87% of the atoms' spin on one Mn, it has 6 O at 2.22 to 2.29 Å, where Tm had 6 O at 2.20 to 2.24 Å.", "The following capture's numbers are only for information, and aren't settled, since the energy of one of its two charges isn't. At a charge of 0 the defect can capture an electron from the conduction-band bottom, which frees 3.34 eV. The atoms then move, by 3.0 amu^½ Å in mass-weighted distance, and give 1.51 eV to phonons, so the emission peaks at 1.83 eV. Of that relaxation, 0.37 eV is the correction for the cell's size, mostly for the ions' polarisation beyond it. The motion and its forces are only those within the cell. By the forces that set off that motion, the phonons' mean energy is 61 meV, and so the Huang–Rhys factor is 25. That makes the band 0.71 eV wide at half its height in the cold, and 0.78 eV at 300 K. The two states' parabolas cross 0.55 eV up, which is the classical barrier to capture without light. Any error in HSE06's gap passes into these energies.", "At a charge of −3 at least one starting structure didn't settle, or rearranged the whole cell, and is left out. Where Mn has a partly filled d or f shell, its levels are less sure, since r²SCAN misplaces such a shell. At a charge of +4 a state with two unpaired electrons lay lowest in PBEsol, but had some of its charge in a band. So the one that was kept, with no unpaired electrons, may be an excited state, and that charge more stable than it seems. Much of the conduction-band bottom lies on La, whose 4f levels r²SCAN misplaces, so the defect's levels are less sure than usual.", "These further numbers aren't settled. A state at a charge of +3 isn't counted, since some of the charge is in a band. A state at a charge of +2 isn't counted, since this method can't put a further, loosely held hole on the same footing as the trapped first one. If they are counted, then by r²SCAN's own states, at +4, +3, +2, +1, 0, −1, −2, −3 and −4, without the trapped one, (+3/+2) lies 0.18 eV inside the valence band, (+4/+1) lies 0.22 eV above the valence-band top and the metastable (+4/+3) lies 0.96 eV above the valence-band top. A carrier in a wide orbital is counted from its band edge there, and moves with it from r²SCAN to HSE06. The energy of so spread a hole depends on the cell. At its one k-point, the perfect crystal's highest filled level lies 0.05 eV below the valence-band top.", "At a charge of +4, but for the move of the valence-band top to HSE06's, holes are bound hardly more deeply than in the perfect crystal, if at all, and may lie on the host. So that charge isn't counted. Whether a charge more positive than +2 is stable isn't known, since that turns on an energy that this method can't give. Whether a charge more negative than +2 is stable isn't known, since that turns on an energy that this method can't give.", "These numbers aren't settled, and are only for information. The charges that came out stable are +4, +1, 0, −1, −2 and −4. With the Fermi level at the valence-band top, the formation energy came out at −2.55 eV at a charge of +4, 9.87 eV or less at +2, −1.89 eV at +1, 0.80 eV at 0, 3.91 eV at −1, 9.88 eV at −2, 17.57 eV at −3 and 22.49 eV at −4. A bound isn't a run's energy, but that of the next charge with a weakly bound carrier added. Counted from the valence-band top, the runs put the level (+4/+1) at 0.22 eV, the level (+1/0) at 2.69 eV, the level (0/−1) at 3.11 eV, the level (−1/−2) at 5.97 eV and the level (−2/−4) at 6.31 eV. In mid-gap the formation energy came out at 0.69 eV.", "Only the nearest neighbours are listed, so longer bonds may be left out. HSE06 often makes so wide a gap too narrow, by a few tenths of an eV or, in the widest, by over 2 eV, so levels may lie further from one edge or both than is given, and one just inside the true gap may be missed. The edges' error also passes into the formation energies of charged states, and of those with a shallow or localised carrier.", "The remaining notes are on the crystal's structure and ground state.", "Learned potentials relaxed some other structures of this formula and put them higher, and DFT didn't calculate them, so one may still be lower."]}, "run_times": {"this_property": ["Our DFT code, r²SCAN single point (20 atoms, 36 k-points): 16 s on 4 vCPUs (Intel Xeon Platinum 8259CL).", "Our DFT code, HSE06 single point with band energies (20 atoms, 24 k-points, bands at 2 k-points): 2.2 min on 16 vCPUs (Intel Xeon).", "Our DFT code, r²SCAN single point with band energies (20 atoms, 64 k-points, bands at 4 k-points): 24 s on 4 vCPUs (Intel Xeon 6975P-C).", "Our DFT code, r²SCAN DFPT Γ-point phonons, permittivity and Born charges with their ground state (20 atoms, 36 k-points, 144-point k-mesh for the field's response in a reduced basis): 3.9 min on 16 vCPUs (AMD EPYC).", "pydefect, finite-size charge corrections, 70 runs: 2 to 5 s each on 4 vCPUs, summing to 2.7 min.", "Its runs, timed or not, include those on the perfect crystal, and any on an element, but not those behind its hull of competing phases."]}}